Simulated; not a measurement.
{"formula": "Ag3InSn2", "space_group": "Cmcm", "property": "relaxed structure and formation energy", "method": {"name": "r²SCAN", "program": "dft", "known_error": "On alloys and other crystals with few anions or none in our tests, it missed measured formation enthalpies by 0.05 eV per atom and volumes by 1.5% on average. Its competing phases and elements may have used any of our builds. Put on one zero, their energies agreed within 0.13 meV per atom in nine of ten, but about one magnetic run in fifty ended in another state."}, "notes": ["The values with spin–orbit coupling rest on a further run, with no atom moved. All the others leave it out.", "The hull is built from a list of measured and predicted phases of these elements, in the same method. Most of those were relaxed by a learned potential and then loosely by DFT, which in a few left the potential's cell as it was.", "In our tests the cohesive energies of 22 transition metals missed by 0.4 eV per atom on average, and a compound carries its elements' errors in proportion.", "The states at the Fermi level are averaged over about 0.1 eV.", "A label such as Ag1 counts that element's sites, in the structure's order.", "The formation energy is relative to fcc Ag, tetragonal In and grey Sn.", "Our list of phases has no other structure of this formula, so none was compared.", "r²SCAN puts grey tin, the reference for Sn, about 0.1 eV per atom too far below white tin, the metal (against the real difference in Mehl et al., arXiv:2010.07168). So a metal's formation energy can be about 0.1 eV too high for each Sn atom, as our fit to measured intermetallics also finds, with a wide scatter. That changes its energy above the hull only where elemental Sn is a competing phase."], "values": {"formation_energy_eV_per_atom": 0.06, "energy_above_hull_meV_per_atom": 96, "cohesive_energy_eV_per_atom": 2.86, "band_gap_eV": 0.0, "states_at_fermi_level_per_eV_per_atom": 0.26, "unenhanced_sommerfeld_coefficient_mJ_per_K2_per_mol_of_atoms": 0.61, "density_g_per_cm3": 8.32, "volume_Å3_per_atom": 22.48, "magnetic_order": "none", "formation_energy_with_spin_orbit_eV_per_atom": 0.061, "band_gap_with_spin_orbit_eV": 0.0, "states_at_fermi_level_with_spin_orbit_per_eV_per_atom": 0.26, "dimensions_of_bonding": 3, "is_polar": false, "nearest_neighbours_Å": {"Ag–Ag": 2.82, "Ag–In": 2.85, "Ag–Sn": 2.88}, "neighbours": {"Ag1": "2 Ag at 2.82 Å, 2 In at 2.85 Å and 4 Sn at 2.91 Å", "Ag2": "2 Ag at 2.82 Å, 4 Sn (2 at 2.88 and 2 at 2.92 Å) and 2 In at 2.91 Å", "In": "6 Ag (2 at 2.85 and 4 at 2.91 Å) and 4 Sn at 3.49 Å", "Sn": "6 Ag (2 at 2.88, 2 at 2.91 and 2 at 2.92 Å), 2 Sn at 3.48 Å and 2 In at 3.49 Å"}, "lowest_mixture_of_other_formulas": [{"formula": "Ag3In", "space_group": "Pmmn", "share_of_atoms": 0.667, "formation_energy_eV_per_atom": -0.054, "structure_is_by_analogy": true}, {"formula": "Sn", "share_of_atoms": 0.333}], "energy_above_that_mixture_meV_per_atom": 96}, "structure": {"cell": {"a": 11.33, "b": 8.433, "c": 5.647}, "sites": [["Ag", "4a", 0, 0, 0], ["Ag", "8e", 0.3361, 0, 0], ["In", "4c", 0, 0.294, 0.25], ["Sn", "8g", 0.1673, 0.798, 0.25]], "relaxed_in": "r²SCAN", "before_relaxation": {"source": "a calculated one from the Alexandria database", "space_group": "Cmcm", "cell": {"a": 10.347, "b": 8.888, "c": 5.909}, "sites": [["Ag", "4a", 0, 0, 0], ["Ag", "8e", 0.337, 0, 0], ["In", "4c", 0, 0.2802, 0.25], ["Sn", "8g", 0.1679, 0.7843, 0.25]]}}, "notes_on_the_results": {"notes": ["DFT reaches this structure both by itself and after a learned potential has taken the relaxation's first steps. No distortion of lower symmetry was looked for, except any that an order of spins or orbitals brings, so the crystal may be unstable against one.", "No lower state came from starting with parallel spins.", "Its electrons could fill whole bands, but these overlap the next by at least 1.60 eV."]}, "run_times": {"relaxation_and_ground_state": ["The learned potential PET-MAD, first guess at the structure, which DFT may not use (12 atoms): 13 s on 4 vCPUs (Intel Xeon).", "r²SCAN single point, 5 runs (12 atoms): from 14 s (120 k-points, light settings) to 30 s (120 k-points, spin-polarised, light settings) on 4 vCPUs (Intel Xeon), summing to 96 s.", "r²SCAN single point (12 atoms, 336 k-points): 8 s on 16 vCPUs (Intel Xeon).", "r²SCAN relaxation, 4 runs (12 atoms): from 6 s (75 k-points, 3 steps) to 28 s (180 k-points, 7 steps) on 16 vCPUs, summing to 67 s.", "r²SCAN relaxation (12 atoms, 54 k-points, 7 steps): 28 s on 4 vCPUs (Intel Xeon).", "r²SCAN single point with band energies (12 atoms, 192 k-points, bands at 144 k-points): 15 s on 16 vCPUs (Intel Xeon).", "r²SCAN single point with density of states (12 atoms, 64 k-points, 512-point k-mesh for the density of states): 9 s on 16 vCPUs (AMD EPYC).", "r²SCAN+SOC single point with density of states (12 atoms, 64 k-points, 512-point k-mesh for the density of states): 22 s on 16 vCPUs (AMD EPYC).", "Together these used 41 vCPU-minutes."]}}